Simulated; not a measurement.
{"formula": "Ba2NiO4", "space_group": "I4/mmm", "property": "surface energy and work function", "of": {"face": "(1 0 1)", "terminations": ["half a plane of Ba, with O at 0.54 Å beneath it as cut", "half a plane of Ba, with O at 0.81 Å beneath it as cut"]}, "method": {"name": "r²SCAN on a slab", "program": "dft", "known_error": "In our r²SCAN tests on four faces of Fe and Ni, work functions were 0.25 to 1.0 eV too low, and Fe's mean surface energy matched measurement; other magnets' are untested."}, "notes": ["The slab was started in the crystal's magnetic order, and no other was tried at the face.", "The surface stress is rough: in our test on one face of a metal, it went from 0.8 to 1.9 N/m with the mesh and the thickness.", "The moments are sizes, for each element's outermost atoms, however deep those lie. Each is within a sphere whose radius is about 0.4 of its atom's shortest bond, so a change in that bond at the face changes the value by that alone.", "The cut leaves half of one plane on each side, and a face that ends in a whole plane can have very different values.", "The cut breaks 27.9 Ba–O (2.70 to 2.80 Å) and 3.7 Ni–O (1.98 Å) bonds per nm², for the two new faces together.", "The slab's two sides differ, so its energy and stress are their means, and any pair of numbers is in the order of the terminations.", "The slab's atoms weren't shaken in DFT, so any distortion that orders the orbitals at the face may have been missed. In our tests with a U on six faces whose ions have a choice of orbitals, shaking lowered two surface energies, by 12 and 23%.", "The slab is bare and stoichiometric. A learned potential (PET-OMat) chose its cut and starting positions, from which r²SCAN relaxed it, with its middle held. A reconstruction may have been missed, and no other thickness was tried.", "The remaining notes are on the crystal's structure and ground state.", "Without a U, r²SCAN can turn an insulating oxide or halide with moments into a metal.", "r²SCAN can give a metal moments that are too large, or that the real one lacks, and can choose the wrong order."], "caution": "Some of these results are doubtful; see the notes after them.", "structure": {"cell": {"a": 3.955, "c": 13.028}, "sites": [["Ba", "4e", 0, 0, 0.3587], ["Ni", "2a", 0, 0, 0], ["O", "4c", 0, 0.5, 0], ["O", "4e", 0, 0, 0.145]], "relaxed_in": "r²SCAN", "starting_structure": "a calculated one from the Alexandria database", "slab": {"atoms": 42, "thickness_A": 11.4, "surface_cell": {"a": 7.09, "b": 7.91, "gamma": 73.8}}}, "values": {"mean_surface_energy_J_per_m2": 0.99, "work_function_eV": [2.74, 3.82], "mean_tensile_surface_stress_averaged_over_directions_N_per_m": 0.9, "outer_atoms_move_out_from_slab_middle_A": [{"Ba": -0.17}, {"Ba": -0.1}], "moment_within_spheres_of_topmost_atoms_μB": [{"Ni": 0.39}, {"Ni": 0.94}], "their_moment_within_spheres_in_the_crystal_μB": [{"Ni": 0.7}, {"Ni": 0.7}]}, "ground_state": {"method": "r²SCAN", "program": "dft", "energy_above_hull_meV_per_atom": 100, "magnetic_order": "ferromagnetic", "kind_of_order_is_decided_in_this_method": false}, "notes_on_the_results": {"notes": ["Those differ slightly, which adds to the error of any difference between the runs, and can by itself fail a check.", "In r²SCAN+U (U = 2.4 eV on Ni) the crystal is a metal. Here it's relaxed and cut without the U, which our slabs keep only for closed shells, or for magnets with a clear gap. The slab's d or f electrons may still have settled in other orbitals than the crystal's, which isn't checked directly.", "Another cut of this face gives 0.93 J/m², as the mean of its two sides.", "The remaining notes are on the crystal's structure and ground state.", "Learned potentials relaxed some other structures of this formula and put them higher, and DFT didn't calculate them, so one may still be lower.", "The magnetic order is undecided, since the lowest states are too close to rank with confidence."]}, "run_times": {"this_property": ["The learned potential PET-OMat, first guess at the structure, which DFT may not use (7 atoms): 12 s on 4 vCPUs (AMD EPYC).", "The learned potential PET-OMat, screening and relaxations of candidate slabs, 3 runs (at most 96 atoms): from 46 s (1 face) to 2.2 min (13 faces) on 16 vCPUs, summing to 3.9 min.", "r²SCAN relaxation in a fixed cell (14 atoms, 100 k-points, spin-polarised, cell with vacuum, 4 steps): 79 s on 4 vCPUs (Intel Xeon Platinum 8259CL).", "r²SCAN relaxation in a fixed cell, 2 runs (42 atoms, 30 k-points, spin-polarised, cell with vacuum): 3.4 min (7 steps) and 8.2 min (18 steps) on 16 vCPUs (AMD EPYC).", "r²SCAN single point, 3 runs (spin-polarised): from 28 s (14 atoms, 196 k-points, cell with vacuum) to 4.4 min (7 atoms, 2,400 k-points) on 4 vCPUs, summing to 7.3 min.", "r²SCAN single point, 4 runs (spin-polarised): from 76 s (14 atoms, 1,008 k-points) to 3.9 min (42 atoms, 56 k-points, cell with vacuum) on 16 vCPUs (AMD EPYC), summing to 11 min.", "r²SCAN relaxation in a fixed cell (28 atoms, 49 k-points, spin-polarised, cell with vacuum, 12 steps): 23 min on 16 vCPUs (AMD EPYC).", "r²SCAN single point with band energies (28 atoms, 100 k-points, bands at 26 k-points, spin-polarised, cell with vacuum): 2.4 min on 16 vCPUs (AMD EPYC).", "Together these used 14 vCPU-hours.", "These runs were for 4 cuts of its faces together."]}}